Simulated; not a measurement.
{"formula": "AsTe2", "space_group": "C2/m", "property": "band gap", "method": {"name": "HSE06, without phonons or spin–orbit coupling, but for the values that name the coupling", "program": "our DFT code", "known_error": "In our tests HSE06 closed several narrow gaps, of up to 0.3 eV, and an optical one of 0.75 eV. A zero can also be false where the real crystal has a lower symmetry."}, "notes": ["The calculation keeps the crystal's symmetry, so it could miss a gap that needs orbitals or charges to order, or atoms to pair."], "structure": {"cell": {"a": 15.045, "b": 4.037, "c": 5.909, "beta": 100}, "sites": [["As", "4i", 0.1812, 0, 0.2433], ["Te", "4i", 0.1803, 0, 0.705], ["Te", "4i", 0.4623, 0, 0.7715]], "relaxed_in": "r²SCAN+rVV10", "starting_structure": "a calculated one from the Alexandria database"}, "values": {"band_gap_eV": 0.0, "band_gap_with_spin_orbit_eV": 0.0}, "ground_state": {"method": "r²SCAN+rVV10", "program": "our DFT code", "energy_above_hull_meV_per_atom": 58, "band_gap_eV": 0.0, "band_gap_with_spin_orbit_eV": 0.0, "magnetic_order": "none"}, "repeats": [{"of": "relaxation and ground state", "report": ["VASP relaxed AsTe₂ again in r²SCAN+rVV10, from our DFT code's structure but with its own starting spins, with VASP's own PAW files and energies of the elements. Our DFT code's values are in brackets.", "It has space group C2/m, with a = 15.116 Å (15.045 Å), b = 4.027 Å (4.037 Å), c = 5.903 Å (5.909 Å), β = 100.09° (100.00°), and no atom shifted by more than 0.017 Å within the cell.", "Formation energy: 0.052 eV per atom (0.052).", "Volume: 29.48 Å³ per atom (29.45).", "Gap in HSE06: 0.00 eV (0.00).", "Gap in r²SCAN+rVV10: 0.00 eV (0.00)."], "run_times": {"this_calculation": ["The learned potential PET-OMat, finite-difference Hessian to precondition DFT's relaxation, 2 runs (6 atoms): 9 s each on 4 vCPUs (Intel Xeon).", "Our DFT code, HSE06 single point with band energies (6 atoms, 15 k-points, bands at 3 k-points): 9 s on 16 vCPUs (AMD EPYC)."]}}, {"of": "HSE06 with spin–orbit coupling", "report": ["HSE06 with spin–orbit coupling couldn't be repeated in VASP, which repeats only a gap that is there both with the coupling and without it."]}], "notes_on_the_results": {"notes": ["When HSE06 is made self-consistent with spin–orbit coupling, there is still no gap.", "The remaining notes are on the crystal's structure and ground state.", "Another structure of this formula, one built by analogy with a form of AsS₂, in space group P2_1, whose strongest bonds, judged by their lengths, form chains, lies 10 meV per atom below the crystal."]}, "run_times": {"this_property": ["Our DFT code, HSE06 single point with band energies (6 atoms, 100 k-points, bands at 13 k-points): 1.9 min on 16 vCPUs (AMD EPYC).", "Our DFT code, r²SCAN+SOC single point with band energies (6 atoms, 196 k-points, with a search for the band edges over many further k-points): 16 s on 16 vCPUs (AMD EPYC).", "Our DFT code, HSE06+SOC single point with band energies (6 atoms, 100 k-points, bands at 5 k-points): 35 min on 16 vCPUs (AMD EPYC).", "Our DFT code, r²SCAN single point, 2 runs (6 atoms): 15 s (64 k-points) and 22 s (576 k-points) on 4 vCPUs.", "Our DFT code, r²SCAN single point with band energies (6 atoms, 240 k-points, bands at 341 k-points): 7 s on 16 vCPUs (AMD EPYC).", "Together these used 9.9 vCPU-hours."]}}